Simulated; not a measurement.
{"formula": "Rb3Ag2NiBr9", "space_group": "P-3m1", "property": "electric field gradients and quadrupole couplings", "method": {"name": "r²SCAN+U+rVV10 (U = 2.4 eV on Ni)", "program": "our DFT code", "known_error": "In our tests on 74 crystals, none a known magnet or with a U, 83 quadrupole couplings lay typically 10% from the measured ones, but small ones can be far off, and in four salts with nearly degenerate d orbitals Fe's Mössbauer splittings were mostly 1.6 to 3 times too large."}, "notes": ["The gradients are for atoms at rest. Vzz is the tensor's principal value of largest size. A coupling is the size of eQVzz/h, for the isotope's tabulated quadrupole moment Q (Stone, IAEA, INDC(NDS)-0833, 2021). A site's number counts its element's sites in the structure's order.", "The gradient at Ni is less sure than the known error says. In our repeats of gradients over 0.3 × 10²¹ V/m² that passed our other checks, our DFT code's and VASP's sizes differed by over a quarter at 17 of 48 sites of Ni and 12 of 44 of Ir, against 4% of all others.", "The gradients are those of the magnetic state, whose order, uneven filling of the orbitals or slight distortion can give a site a gradient or an asymmetry that the structure's symmetry forbids. Where it makes a site's atoms differ, the largest is given. An NQR line leaves out the hyperfine field of that order, which would split it.", "The remaining notes are on the crystal's structure and ground state.", "r²SCAN+U+rVV10 can choose the wrong magnetic order, or give one to a crystal that really has none."], "caution": "Some of these results are doubtful; see the notes after them.", "values": {"sites": {"Rb1": {"Vzz_1e21_V_per_m2": -0.2, "asymmetry": 0.0, "isotope": "87Rb", "quadrupole_coupling_size_MHz": 0.662, "highest_NQR_line_MHz": 0.331}, "Rb2": {"Vzz_1e21_V_per_m2": 0.18, "asymmetry": 0.0, "isotope": "87Rb", "quadrupole_coupling_size_MHz": 0.593, "highest_NQR_line_MHz": 0.296}, "Ag": {"Vzz_1e21_V_per_m2": -0.26, "asymmetry": 0.0}, "Ni": {"Vzz_1e21_V_per_m2": -0.1, "asymmetry": 0.0, "isotope": "61Ni", "quadrupole_coupling_size_MHz": 0.385, "highest_NQR_line_MHz": 0.193}, "Br1": {"Vzz_1e21_V_per_m2": 46.8, "asymmetry": 0.01, "Vzz_axis": "towards a neighbouring Ag", "isotope": "79Br", "quadrupole_coupling_size_MHz": 349, "highest_NQR_line_MHz": 175}, "Br2": {"Vzz_1e21_V_per_m2": 38.3, "asymmetry": 0.01, "Vzz_axis": "along its bonds to Ag and Ni", "isotope": "79Br", "quadrupole_coupling_size_MHz": 286, "highest_NQR_line_MHz": 143}}}, "structure": {"cell": {"a": 7.433, "c": 9.143}, "sites": [["Rb", "1a", 0, 0, 0], ["Rb", "2d", "1/3", "2/3", 0.3379], ["Ag", "2d", "1/3", "2/3", 0.8293], ["Ni", "1b", 0, 0, 0.5], ["Br", "3e", 0.5, 0, 0], ["Br", "6i", 0.1607, 0.8393, 0.6606]], "relaxed_in": "r²SCAN+U+rVV10 (U = 2.4 eV on Ni)", "starting_structure": "a calculated one from the Alexandria database"}, "ground_state": {"method": "r²SCAN+U+rVV10", "program": "our DFT code", "energy_above_hull_meV_per_atom": 34, "magnetic_order": "antiferromagnetic"}, "notes_on_the_results": {"notes": ["By Löwdin's projections, Br1's p orbital along the axis of Vzz holds 1.59 electrons, and the two across it 1.96 each on average; Br2's p orbital along the axis of Vzz holds 1.66 electrons, and the two across it 1.95 each on average. These counts move charge from anions to cations, so they compare only between sites with like neighbours, and to about 0.03 electron. In our tests such counts followed large changes of a gradient, but not always those of about 10%.", "At Rb1, Rb2, Ag and Ni, a coarser mesh of k-points may change the gradient by up to a quarter, or by 0.04 × 10²¹ V/m² where it is small.", "The remaining notes are on the crystal's structure and ground state.", "The electrons with a U may settle in several states, and this is the lowest that a search found in this cell.", "The ground state's Fermi level lies about 0.5 eV below a gap of about 1.2 eV, with 4 holes between them for every 30 atoms.", "The crystal comes out as a metal with its U, which suits insulators: a U favours moments, and an order of charges or orbitals that would open a gap can be missed."]}, "run_times": {"this_property": ["Our DFT code, r²SCAN+U+rVV10 single point with electric field gradients, 2 runs (30 atoms, spin-polarised): 50 s (72 k-points) and 63 s (144 k-points) on 16 vCPUs (Intel Xeon).", "Our DFT code, r²SCAN+U+rVV10 single point (30 atoms, 144 k-points, spin-polarised): 1.7 min on 16 vCPUs (Intel Xeon).", "Together these used 57 vCPU-minutes."]}}